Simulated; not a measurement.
{"formula": "CaSi2O5", "space_group": "P-1", "property": "infrared spectrum", "method": {"name": "r²SCAN, from the harmonic vibrations at Γ and the Born charges", "program": "dft", "known_error": "In our tests of r²SCAN on 200 measured infrared and Raman lines of 41 crystals, half of the frequencies were within 1.6% and nine in ten within 7%, soft ones worst, but no intensity was compared with a measurement."}, "notes": ["By symmetry, the optical modes are 45Ag, seen in Raman spectra alone; and 48Au, seen in infrared spectra alone.", "The lines are at their harmonic, transverse frequencies. Stability away from Γ wasn't calculated. Only some are described one by one, mostly the strongest. Intensities are areas, averaged over directions and for a mole of the formula as it's written. A relative one has the largest as 100, and is null where symmetry forbids the line. Only the main shares of the kinetic energy are given. A line with no motion named may still stretch bonds.", "The remaining notes are on the crystal's structure and ground state.", "The measured crystal that matches it was made under high pressure, and may be only metastable at normal pressure.", "The gap in r²SCAN is typically 20 to 30% too narrow, by our tests."], "structure": {"cell": {"a": 6.52, "b": 7.243, "c": 7.55, "alpha": 69.52, "beta": 81.63, "gamma": 84.79}, "sites": [["Ca", "2i", 0.113, 0.5291, 0.2135], ["Ca", "2i", 0.3181, 0.9587, 0.3202], ["Si", "1a", 0, 0, 0], ["Si", "1h", 0.5, 0.5, 0.5], ["Si", "2i", 0.158, 0.1841, 0.5785], ["Si", "2i", 0.3, 0.7468, 0.778], ["Si", "2i", 0.3739, 0.3016, 0.93], ["O", "2i", 0.0251, 0.8478, 0.2418], ["O", "2i", 0.0696, 0.199, 0.3869], ["O", "2i", 0.1204, 0.8054, 0.9339], ["O", "2i", 0.2167, 0.4961, 0.9002], ["O", "2i", 0.2496, 0.3998, 0.5386], ["O", "2i", 0.2536, 0.1003, 0.9853], ["O", "2i", 0.3263, 0.9984, 0.6338], ["O", "2i", 0.3846, 0.6893, 0.5809], ["O", "2i", 0.4499, 0.6573, 0.2553], ["O", "2i", 0.4778, 0.2761, 0.1231]], "relaxed_in": "r²SCAN", "starting_structure": "a measured one from the Crystallography Open Database"}, "values": {"infrared_active_lines": 48, "strongest_line_cm-1": 875, "its_intensity_km_per_mol": 1025, "total_intensity_km_per_mol": 6691, "highest_polar_longitudinal_frequency_cm-1": 1085, "lines": [{"frequency_cm-1": 132, "symmetry": "Ag", "relative_intensity": null, "raman_active": true, "kinetic_energy": "Ca 74%, O 22%"}, {"frequency_cm-1": 420, "symmetry": "Au", "relative_intensity": 24, "raman_active": false, "kinetic_energy": "O 55%, Si 43%"}, {"frequency_cm-1": 432, "symmetry": "Au", "relative_intensity": 43, "raman_active": false, "kinetic_energy": "O 55%, Si 43%"}, {"frequency_cm-1": 497, "symmetry": "Au", "relative_intensity": 62, "raman_active": false, "kinetic_energy": "O 68%, Si 31%"}, {"frequency_cm-1": 535, "symmetry": "Au", "relative_intensity": 35, "raman_active": false, "kinetic_energy": "Si 54%, O 45%", "motion": "stretches Si–O"}, {"frequency_cm-1": 875, "symmetry": "Au", "relative_intensity": 100, "raman_active": false, "kinetic_energy": "O 63%, Si 36%", "motion": "stretches Si–O"}, {"frequency_cm-1": 926, "symmetry": "Au", "relative_intensity": 45, "raman_active": false, "kinetic_energy": "O 67%, Si 32%", "motion": "stretches Si–O"}, {"frequency_cm-1": 985, "symmetry": "Au", "relative_intensity": 41, "raman_active": false, "kinetic_energy": "O 66%, Si 34%", "motion": "stretches Si–O"}, {"frequency_cm-1": 993, "symmetry": "Au", "relative_intensity": 23, "raman_active": false, "kinetic_energy": "O 64%, Si 36%", "motion": "stretches Si–O"}, {"frequency_cm-1": 1067, "symmetry": "Ag", "relative_intensity": null, "raman_active": true, "kinetic_energy": "O 68%, Si 31%", "motion": "stretches Si–O"}], "all_absorbing_lines_cm-1": [143, 176, 186, 198, 205, 227, 232, 250, 272, 281, 295, 297, 317, 335, 344, 351, 376, 382, 409, 420, 430, 432, 443, 452, 459, 466, 497, 517, 535, 554, 576, 589, 613, 621, 637, 647, 672, 715, 797, 875, 900, 917, 926, 958, 967, 985, 993, 1053], "their_relative_intensities": [4, 6, 7, 2, 5, 0, 9, 9, 4, 3, 1, 1, 15, 5, 3, 1, 4, 5, 3, 24, 17, 43, 3, 14, 9, 1, 62, 9, 35, 4, 9, 3, 15, 8, 5, 10, 9, 17, 9, 100, 15, 22, 45, 3, 11, 41, 23, 1]}, "ground_state": {"method": "r²SCAN", "program": "dft", "energy_above_hull_meV_per_atom": 62, "magnetic_order": "none"}, "notes_on_the_results": {"notes": ["The Born charges, as means over directions and each element's atoms, are 2.45 for Ca, 3.56 for Si and −1.91 for O."]}, "run_times": {"this_property": ["r²SCAN DFPT Γ-point phonons, permittivity and Born charges with their ground state (32 atoms, 36 k-points): 39 min on 16 vCPUs (AMD EPYC)."]}}